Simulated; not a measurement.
{"formula": "GeSi", "space_group": "F-43m", "property": "Seebeck coefficient against doping and temperature", "of": {"carriers": "holes"}, "method": {"name": "Boltzmann equation at a constant relaxation time, on HSE06's bands with spin–orbit coupling, as our own script fitted them to its levels and r²SCAN's", "program": "The DFT code and BoltzTraP2 26.3.1", "known_error": "In our tests on 16 doped crystals with gaps under 1 eV in r²SCAN, it missed 66 measured coefficients by 20 μV/K in the median, and nine in ten by under 70."}, "notes": ["BoltzTraP2 interpolated the bands from 343 k-points that symmetry leaves distinct, and misses further points near the edges by about 1 meV.", "Each mass is that of one parabolic band with as many holes and the same conductivity or Seebeck coefficient. Those are of the holes alone, and count the undoped crystal's own among them.", "While one sign of carrier conducts, the coefficient depends on how the relaxation time changes with energy, and not on its length. The second set of values has scattering in proportion to the density of states, which in doped crystals missed measurements by more, nearly always falling short, and sometimes had the wrong sign.", "Doping only moves the Fermi level in the static crystal's bands, which is crude at 10²¹ per cm³. Phonon drag and polarons are left out, and whether the crystal can be so doped or so heated isn't calculated."], "caution": "Some of these results are doubtful; see the notes after them.", "values": {"net_doping_per_cm3": [1e+18, 1e+19, 1e+20, 1e+21], "seebeck_coefficient_microvolt_per_K": {"300 K": [426, 239, 103, 32], "600 K": [548, 353, 180, 62], "900 K": [584, 420, 234, 89]}, "seebeck_coefficient_with_scattering_by_density_of_states_microvolt_per_K": {"300 K": [347, 165, 54, 18], "600 K": [461, 268, 112, 35], "900 K": [515, 336, 162, 52]}, "conductivity_over_relaxation_time_1e18_per_ohm_m_s": {"300 K": [0.09, 0.88, 8.3, 80], "600 K": [0.084, 0.84, 8.2, 79], "900 K": [0.086, 0.82, 8.1, 78]}, "undoped_seebeck_coefficient_microvolt_per_K": {"600 K": -71, "900 K": -39}, "undoped_seebeck_coefficient_with_scattering_by_density_of_states_microvolt_per_K": {"600 K": 321, "900 K": 187}, "undoped_conductivity_over_relaxation_time_1e18_per_ohm_m_s": {"600 K": 0.00043, "900 K": 0.024}, "undoped_carriers_of_each_sign_per_cm3": {"600 K": 2500000000000000.0, "900 K": 1.4e+17}, "fermi_level_below_the_valence_band_top_eV": {"300 K": [-0.06, 0.01, 0.12, 0.41], "600 K": [-0.18, -0.06, 0.09, 0.4], "900 K": [-0.33, -0.15, 0.05, 0.39]}, "conductivity_mass_in_electron_masses": {"300 K": [0.31, 0.32, 0.34, 0.35], "600 K": [0.33, 0.34, 0.34, 0.36], "900 K": [0.34, 0.34, 0.35, 0.36]}, "seebeck_mass_in_electron_masses": {"300 K": [0.59, 0.62, 0.8, 1.1], "600 K": [0.76, 0.78, 0.87, 1.0], "900 K": [0.87, 0.88, 0.92, 1.0]}, "highest_power_factor_over_relaxation_time_1e10_W_per_m_K2_s": {"300 K": 9.4, "600 K": 33, "900 K": 64}, "doping_at_that_power_factor_per_cm3": {"300 K": 4e+20, "600 K": 4e+20, "900 K": 6e+20}, "seebeck_coefficient_at_that_power_factor_microvolt_per_K": {"300 K": 57, "600 K": 96, "900 K": 115}, "with_a_coefficient_of_at_least_100_microvolt_per_K": {"highest_power_factor_over_relaxation_time_1e10_W_per_m_K2_s": {"300 K": 8.8, "600 K": 33}, "doping_at_that_power_factor_per_cm3": {"300 K": 1e+20, "600 K": 4e+20}, "seebeck_coefficient_at_that_power_factor_microvolt_per_K": {"300 K": 101, "600 K": 102}}, "gap_of_these_bands_eV": 1.04}, "structure": {"cell": {"a": 5.545}, "sites": [["Ge", "4a", 0, 0, 0], ["Si", "4c", 0.25, 0.25, 0.25]], "relaxed_in": "r²SCAN", "starting_structure": "a calculated one from the Materials Project"}, "ground_state": {"method": "r²SCAN", "program": "dft", "energy_above_hull_meV_per_atom": 13, "magnetic_order": "none"}, "notes_on_the_results": {"notes": ["The bands are r²SCAN's, corrected by a fit to HSE06's own levels at 64 k-points. Near the edges the fit misses a point that is left out of it by about 1 meV, on average.", "The bands have a gap of 1.04 eV, against a gap of 0.72 eV in r²SCAN with spin–orbit coupling.", "Within 0.3 eV of their top, the valence bands have maxima at Γ (one valley, shared by 2 bands) and at Γ (one valley, 0.19 eV lower).", "The undoped crystal's own electrons and holes change the coefficient by 10 μV/K or more up to 10¹⁸ per cm³ at 900 K, and the second set's often at heavier doping and lower temperature too. Those values hang on the gap, and on giving electrons and holes the same relaxation time.", "The undoped values hang on the gap, and the coefficient above all on the assumption that electrons and holes have the same relaxation time. At 600 and 900 K the two sets disagree even in its sign, so the bands alone don't settle it. At 600 K they hold only for a perfect crystal, since a real one's defects can outnumber so few carriers. At 600 K the coefficient can be tens of μV/K off, since the sums count no state over 18 kT from the Fermi level. At 300 K the gap is too wide for the sums to give them.", "The highest power factor is sought among the dopings of 10¹⁷ to 10²¹ per cm³ that give the coefficient the carriers' own sign, and leave the Fermi level within 0.5 eV of the gap. At 300 and 600 K its coefficient is under 100 μV/K in size, so the carriers' own conduction of heat would leave a poor thermoelectric.", "The remaining notes are on the crystal's structure and ground state.", "At its size, the gap in r²SCAN is typically 20 to 40% too narrow, by our tests, and can be under half the real one."]}, "run_times": {"this_property": ["r²SCAN+SOC single point with band energies, 6 runs (2 atoms, 432 k-points): from 6 s (bands at 16 k-points) to 10 s (bands at 157 k-points) on 4 vCPUs (AMD EPYC), summing to 46 s.", "Gaussian-process model of a hybrid's correction to the bands, 3 runs: 2 s each on 4 vCPUs, summing to 6 s.", "HSE06+SOC single point with band energies, 2 runs (2 atoms, 6×6×6 k-mesh, light settings): 19 s (bands at 28 k-points) and 26 s (bands at 20 k-points) on 16 vCPUs (AMD EPYC).", "BoltzTraP2, band interpolation and Boltzmann transport (2 atoms, 10 bands, 343 irreducible k-points): 49 s on 4 vCPUs (AMD EPYC).", "BoltzTraP2, band interpolation and search for valleys (2 atoms, 10 bands, 343 irreducible k-points): 66 s on 4 vCPUs (AMD EPYC).", "Together these used 23 vCPU-minutes."]}}